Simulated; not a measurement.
{"subject": "A step of wet etching: the Ge–Ge bond of GeH₂(GeH₃)–GeH₃, attacked in water by HF, with 1 further water molecule", "context": "The cluster is a free molecule that stands for one site of germanium, with no lattice to hold it. The etchant is met in dilute HF. Clusters and etchants are crossed systematically, so this needn't be a workable etch, and one step's rate isn't a film's etch rate.", "cluster_smiles": "[GeH3][GeH2:1][GeH3:2]", "etchant_smiles": "[FH:3]", "numbered_atoms": "1 is the centre, 2 leaves it, and 3 or an atom like it attacks. Protons on N, O, S and halogens are free to move, so the names are of the starting forms.", "total_charge": 0, "method": {"search": "A learned potential (OrbMol-v2), with a correction for the solvent that we fitted to DFT, searched at random for the complexes, intermediates and saddles, with protons passing directly or by way of the other molecules. It kept only paths on which the named etchant breaks the named bond, though a water may bind the centre too, and which leave the cluster's other bonds whole. So an attack by another of the molecules, on another bond or on a capping group may be faster. Most of that search ran on a quicker network that we taught to copy the potential, which then refined the lowest. All structures are closed shells, so no path by way of radicals, or of the solid's own electrons and holes, was searched.", "structures_and_vibrations": "B3LYP-D4 in PySCF, in a C-PCM continuum of water with SMD's radii (but at least 2 Å for metals), then converged the lowest candidates, followed each saddle downhill to both its ends by relaxations in short steps, and gave the vibrations, by differences of its forces. Its basis is def2-SVP on H to F, and def2-TZVP on heavier atoms without the main groups' f functions, with diffuse functions on N, chalcogens and halogens. Every structure, vibration and energy here is from DFT or beyond. ", "energies": "Final energies are single points by PySCF, in the def2-TZVPD basis with density fitting, in SMD's continuum of water at 25 °C, with SMD18's radii for Br and I and at least 2 Å for each metal. Elements past Kr have def2's scalar-relativistic core potentials, and there is no other relativity, no spin–orbit coupling and no counterpoise correction. The second continuum is C-PCM, with 1.2 times the van der Waals radii (1.32 Å for H, and at least 2.4 Å for metals) and no surface tensions. The values in a vacuum are on the same structures. There most ions with two or more negative charges don't bind their last electrons, which only the basis holds in. CCSD(T) is a composite estimate of its basis limit in a vacuum, with ωB97M-V's solvation energy added: Hartree–Fock in quadruple zeta, MP2's correlation extrapolated from triple and quadruple zeta (both by PySCF), and Psi4's DLPNO-CCSD(T) less its local MP2 in triple zeta, with its normal cut-offs, but for a tight one on pairs and looser ones on triples. The bases are jun-cc-pV(n+d)Z for H, B to F and Al to Cl, cc-pwCVnZ for the d block, and aug-cc-pwCVnZ less its highest diffuse shell for the heavier p block, with core potentials from Cu on. The d block's outer cores and the heavier p block's d shells are correlated, and other cores are frozen. On 14 small reactions of ours, the local approximation was 0.014 eV (0.6% of their mean size) from canonical CCSD(T) on average, and at most 0.04 eV (3%), and bound every complex a little too weakly.", "charges_and_bond_orders": "Charges, Wiberg's bond orders (both in intrinsic atomic orbitals) and frontier levels are ωB97M-V's in SMD. Atoms are numbered by their lines in that point's own structure, and angles are in degrees.", "free_energies": "A free energy adds to each method's energy the zero-point and thermal terms of a rigid rotor and harmonic oscillator, with Grimme's free-rotor entropy for soft modes, at 1 mol/L. Each state is the lowest arrangement that was found for it, with no symmetry number or entropy of conformers, so values are for one bond. Changes of conformer and of hydrogen bonds, the moves of protons away from an intermediate's centre or within the reactants' and products' complexes, and a metal's uptake of water are all taken to be fast.", "barriers_and_rates": "The barrier is the largest rise in free energy along the path, from the separate reactants, their complex, or any intermediate that is reached before that rise's top. B3LYP-D4, with estimated thermal terms, judges which minima off the path are so reached. But where such a minimum seemed deep enough to raise the barrier, and its way in lay within about 30 kJ/mol of that top, ωB97M-V at 25 °C settles it for all methods. Every method's barrier is along the path that is lowest by ωB97M-V, which needn't be its own lowest. Rates are Eyring's, with no tunnelling or recrossing. The continuum is that of pure water at 25 °C at every temperature, which is a rough stand-in for a hot or concentrated bath, and its own entropy is counted in the energy. Bringing molecules together costs a gas's entropy here, so a barrier from the separate reactants probably grows too fast with temperature, by roughly 15 kJ/mol in 100 K, and these rates give no reliable activation energy."}, "known_errors": "These calculations missed their check against measurements, in every method. On 31 measured rates of molecules in water, ωB97M-V's barriers are 13 kJ/mol (17%) off on average, which is over a hundredfold in rate. It orders 49 of 53 clearly different pairs of molecules' rates rightly, but its differences are about as far off as the measured ones are large. Against 19 etch rates of Si, Ge and their compounds, each taken as one site's barrier, it's 27 kJ/mol (30%) off, and orders only 16 of 21 clear pairs rightly, so it doesn't predict selectivities. Its 22 activation energies are 30 kJ/mol (51%) too low on average. No molecule tested an oxidation, fluoride's attack on Si, or any bond of Si or Ge but Si–O, and nothing tested HfO₂, ZrO₂, a low-k film or any III–V compound but AlN. For bonds of Ge, ωB97M-V rightly makes SiGe slower than Si in TMAH, but with a barrier 40 kJ/mol (46%) too high. That of Ge in H₂O₂ is 57 (83%) too high, which wrongly makes it slower than Si there, though it really etches far faster. In our own tests, three new searches in place of the one, with an earlier and less thorough way of following them up, moved 102 barriers by 4 kJ/mol (6%) on average, 13 of them by over 10, and by at most 26. Converging and vibrating the structures again in a triple-zeta basis on every atom moved 21 smaller cases' barriers by 1.2 kJ/mol (1.4%) on average, and by at most 4. The forces leave out the grid's response. Adding it, on a finer grid, moved 34 structures' free energies by 0.3 kJ/mol on average (0.4% of a typical barrier), and by at most 3.", "separate_reactants": {"about": "The zero of every level is the cluster alone at 1 mol/L, and the etchant together with its waters at 1 mol/L, each in the continuum.", "cluster": {"centre": "Ge2", "centre's_charge": 0.15, "centre's_neighbours": [{"atoms": "Ge2–Ge3", "group": "GeH₃, which leaves", "length_ang": 2.437, "bond_order": 0.99, "charge": 0.28}, {"atoms": "Ge2–Ge1", "group": "GeH₃", "length_ang": 2.437, "bond_order": 0.99, "charge": 0.28, "angle_from_the_leaving_atom": 111}, {"atoms": "Ge2–H7", "group": "H", "length_ang": 1.546, "bond_order": 0.97, "charge": -0.08, "angle_from_the_leaving_atom": 110}, {"atoms": "Ge2–H8", "group": "H", "length_ang": 1.546, "bond_order": 0.97, "charge": -0.08, "angle_from_the_leaving_atom": 110}], "highest_filled_eV": -9.348, "lowest_empty_eV": 1.337}, "etchant_with_its_waters": {"molecules": "HF + H₂O", "highest_filled_eV": -12.33}}, "mechanism": "direct: no adduct of the new group was found to lie on the path", "lowest_path_found": [{"point": "the reactants' complex", "molecules": "Ge₃H₈ + HF + H₂O", "free_energy_at_25_C_kJ_per_mol": {"ωB97M-V": 24.8, "PBE0-D3(BJ)": 22.4, "r²SCAN-D4": 24.9, "LC-ωPBE-D3(BJ)": 24.4, "ωB97M-V in C-PCM": 36.8}, "energy_without_thermal_terms_by_ωB97M-V_kJ_per_mol": -14.3, "centre": "Ge2", "centre's_charge": 0.14, "centre's_neighbours": [{"atoms": "Ge2–Ge3", "group": "GeH₃, which leaves", "length_ang": 2.436, "bond_order": 1.0, "charge": 0.28}, {"atoms": "Ge2–Ge1", "group": "GeH₃", "length_ang": 2.436, "bond_order": 1.0, "charge": 0.28, "angle_from_the_leaving_atom": 112}, {"atoms": "Ge2–H9", "group": "H", "length_ang": 1.544, "bond_order": 0.97, "charge": -0.08, "angle_from_the_leaving_atom": 110}, {"atoms": "Ge2–H10", "group": "H", "length_ang": 1.546, "bond_order": 0.97, "charge": -0.07, "angle_from_the_leaving_atom": 109}], "imaginary_modes_counted_as_real_per_cm": ["92i"]}, {"point": "saddle 1", "what": "Between the two ends of its descents, Ge2–F4 forms, Ge2–Ge3 breaks and H14 moves from F4 to Ge3.", "unstable_mode_per_cm": "814i", "that_mode_mostly_changes": ["F4–H14", "Ge3–H14"], "free_energy_at_25_C_kJ_per_mol": {"ωB97M-V": 201.1, "PBE0-D3(BJ)": 199.4, "r²SCAN-D4": 189.5, "LC-ωPBE-D3(BJ)": 203.0, "ωB97M-V in C-PCM": 226.5}, "energy_without_thermal_terms_by_ωB97M-V_kJ_per_mol": 171.3, "centre": "Ge2", "centre's_charge": 0.39, "centre's_neighbours": [{"atoms": "Ge2–Ge3", "group": "GeH₄, which leaves", "length_ang": 2.771, "bond_order": 0.4, "charge": 0.5}, {"atoms": "Ge2–Ge1", "group": "GeH₃", "length_ang": 2.433, "bond_order": 0.98, "charge": 0.33, "angle_from_the_leaving_atom": 114}, {"atoms": "Ge2–F4", "group": "F", "length_ang": 2.859, "bond_order": 0.06, "charge": -0.74, "hydrogen_bonds_accepted": 2, "angle_from_the_leaving_atom": 66}, {"atoms": "Ge2–H9", "group": "H", "length_ang": 1.533, "bond_order": 0.97, "charge": -0.04, "angle_from_the_leaving_atom": 111}, {"atoms": "Ge2–H10", "group": "H", "length_ang": 1.54, "bond_order": 0.93, "charge": -0.06, "angle_from_the_leaving_atom": 79}], "other_changing_bonds": [{"atoms": "Ge3–H14", "length_ang": 1.784, "bond_order": 0.43}, {"atoms": "F4–H14", "length_ang": 1.496, "bond_order": 0.13}]}, {"point": "the products' complex", "molecules": "Ge₂H₅F + GeH₄ + H₂O", "free_energy_at_25_C_kJ_per_mol": {"ωB97M-V": 23.3, "PBE0-D3(BJ)": 40.1, "r²SCAN-D4": 30.7, "LC-ωPBE-D3(BJ)": 28.8, "ωB97M-V in C-PCM": 39.1}, "energy_without_thermal_terms_by_ωB97M-V_kJ_per_mol": -7.5, "centre": "Ge2", "centre's_charge": 0.75, "centre's_neighbours": [{"atoms": "Ge2–Ge3", "group": "GeH₄, which leaves", "length_ang": 4.259, "bond_order": 0, "charge": 0.38}, {"atoms": "Ge2–Ge1", "group": "GeH₃", "length_ang": 2.436, "bond_order": 0.97, "charge": 0.28}, {"atoms": "Ge2–F4", "group": "F", "length_ang": 1.832, "bond_order": 0.56, "charge": -0.59, "hydrogen_bonds_accepted": 1}, {"atoms": "Ge2–H9", "group": "H", "length_ang": 1.537, "bond_order": 0.94, "charge": -0.09}, {"atoms": "Ge2–H10", "group": "H", "length_ang": 1.539, "bond_order": 0.95, "charge": -0.08}]}], "barrier": {"at_25_C_kJ_per_mol": {"ωB97M-V": 201.1, "PBE0-D3(BJ)": 199.4, "r²SCAN-D4": 189.5, "LC-ωPBE-D3(BJ)": 203.0, "ωB97M-V in C-PCM": 226.5}, "range_over_the_methods_kJ_per_mol": 37.0, "that_range_as_percent_of_ωB97M-V's_barrier": 18, "by_ωB97M-V_it_runs": "from the separate reactants to saddle 1", "its_parts_by_ωB97M-V_kJ_per_mol": {"energy_in_a_vacuum": 217.4, "the_continuum": -46.2, "zero_point_energy": -8.2, "thermal_enthalpy": 2.8, "minus_T_times_entropy": 35.3}, "the_same_rise_by_the_structures'_B3LYP-D4_kJ_per_mol": 194.9}, "rates": [{"celsius": 25, "barrier_by_ωB97M-V_kJ_per_mol": 201.1, "log10_of_the_rate_per_second_with_1_mol_per_L_of_etchant": {"ωB97M-V": -22.4, "PBE0-D3(BJ)": -22.1, "r²SCAN-D4": -20.4, "LC-ωPBE-D3(BJ)": -22.8, "ωB97M-V in C-PCM": -26.9}, "log10_of_the_dilute_rate_constant_from_the_separate_reactants_by_ωB97M-V_L_per_mol_s": -22.4}, {"celsius": 80, "barrier_by_ωB97M-V_kJ_per_mol": 208.2, "log10_of_the_rate_per_second_with_1_mol_per_L_of_etchant": {"ωB97M-V": -17.9, "PBE0-D3(BJ)": -17.7, "r²SCAN-D4": -16.2, "LC-ωPBE-D3(BJ)": -18.2, "ωB97M-V in C-PCM": -21.7}}], "net_reaction": {"about": "That bond's reaction with the neutral reagent, between separate molecules in the continuum with no explicit water, each at 1 mol/L but for water, which is pure. Against eight measured equilibria, ωB97M-V's net reactions are 28 kJ/mol (109%) too favourable for the four in which HF replaces a borate's OH, and 6 (47%) off on average for the rest. Against the NBS tables (Wagman et al., J. Phys. Chem. Ref. Data 11, Suppl. 2, 1982), ωB97M-V in SMD hydrates a lone HF 14 kJ/mol (43%) too weakly, and a water 4 kJ/mol (16%) too strongly, which by itself makes the side with HF too high.", "smiles": "F + [GeH3][GeH2][GeH3] >> [F][GeH2][GeH3] + [GeH4]", "free_energy_at_25_C_kJ_per_mol": {"ωB97M-V": -25.9, "PBE0-D3(BJ)": -11.1, "r²SCAN-D4": -23.6, "LC-ωPBE-D3(BJ)": -20.6, "CCSD(T)": -14.6, "ωB97M-V in C-PCM": -20.6}, "energy_without_thermal_terms_by_ωB97M-V_kJ_per_mol": -13.9}, "starts_in_the_search": 9174, "series": ["Ge–GeH₃, with H or GeH₃ on the centre, in which what changes is the number of GeH₃ groups on the centre", "Ge(GeH₃)–GeH₃, with H or OH on the centre, in which what changes is the number of OH groups on the centre", "Ge(GeH₃)–GeH₃, with H or F on the centre, in which what changes is the number of F groups on the centre", "MH₂ with two M′H₃ groups, one of which leaves, in which what changes is the elements M and M′", "GeH₂(GeH₃)–GeH₃ with each etchant"], "structures_ang": {"the separate cluster": ["Ge 0.078 -1.775 1.013", "Ge -0.942 0.286 0.205", "Ge 0.616 1.564 -1.163", "H 1.325 -1.458 1.865", "H -0.905 -2.591 1.881", "H 0.518 -2.656 -0.175", "H -2.202 -0.053 -0.624", "H -1.400 1.145 1.406", "H -0.028 2.865 -1.689", "H 1.074 0.728 -2.376", "H 1.867 1.945 -0.344"], "the reactants' complex": ["Ge -0.041 -0.712 -2.195", "Ge -1.448 -0.319 -0.246", "Ge -1.110 1.913 0.668", "F 1.422 -2.171 2.520", "O 2.150 -0.296 1.077", "H -0.325 0.338 -3.289", "H -0.280 -2.115 -2.793", "H 1.456 -0.607 -1.823", "H -1.153 -1.380 0.836", "H -2.930 -0.477 -0.654", "H -1.417 2.987 -0.396", "H -2.013 2.167 1.893", "H 0.358 2.106 1.116", "H 1.692 -1.421 1.936", "H 1.602 0.496 1.216", "H 2.037 -0.509 0.135"], "saddle 1": ["Ge 0.413 2.213 -0.053", "Ge 1.526 0.103 -0.531", "Ge -0.206 -2.015 -0.970", "F 0.100 -0.731 1.802", "O -2.351 0.153 1.712", "H -1.053 2.084 -0.493", "H 1.116 3.317 -0.863", "H 0.507 2.503 1.451", "H 2.719 -0.336 0.327", "H 1.798 -0.180 -2.020", "H -0.932 -1.244 -2.074", "H -1.153 -2.687 0.026", "H 0.899 -2.941 -1.480", "H 0.355 -0.945 0.344", "H -1.410 -0.172 1.752", "H -2.329 0.877 1.070"], "the products' complex": ["Ge 1.933 0.957 0.261", "Ge 0.696 0.774 -1.829", "Ge -1.038 -2.242 0.629", "F -0.991 1.383 -1.457", "O -1.685 1.660 1.229", "H 1.271 0.093 1.343", "H 3.370 0.468 0.004", "H 1.956 2.431 0.698", "H 0.423 -0.642 -2.362", "H 1.128 1.730 -2.955", "H -1.819 -3.558 0.802", "H -1.705 -1.392 -0.464", "H -1.047 -1.468 1.959", "H -1.449 0.809 1.628", "H 0.413 -2.553 0.227", "H -1.457 1.551 0.285"]}, "run_times": ["search by a learned potential (OrbMol-v2) plus a model of solvation, 2 runs (11 to 16 atoms): 83 to 931 s each on 16 vCPUs (AMD EPYC, Intel Xeon).", "convergence of saddles, with the descents to their ends, by B3LYP-D4 in C-PCM water, in PySCF (16 atoms): 685 s on 8 vCPUs (AMD EPYC).", "relaxation of the lowest candidates by B3LYP-D4 in C-PCM water, in PySCF, 3 runs (16 atoms): 68 to 196 s each on 8 vCPUs (AMD EPYC).", "vibrations by B3LYP-D4 in C-PCM water, in PySCF, 3 runs (16 atoms): 181 to 200 s each on 16 vCPUs (AMD EPYC).", "relaxation of the lowest candidates by B3LYP-D4 in C-PCM water, in PySCF, 5 runs (2 to 11 atoms): 12 to 58 s each on 4 vCPUs (AMD EPYC).", "vibrations by B3LYP-D4 in C-PCM water, in PySCF, 5 runs (2 to 11 atoms): 7 to 227 s each on 4 vCPUs (AMD EPYC).", "search by a learned potential (OrbMol-v2) plus a model of solvation, 4 runs (2 to 8 atoms): 11 to 243 s each on 4 vCPUs (AMD EPYC).", "def2-TZVPD single points in PySCF, in four functionals in SMD water, and in ωB97M-V also in C-PCM and a vacuum, 8 runs (2 to 16 atoms): 11 to 373 s each on 4 vCPUs (AMD EPYC)."]}